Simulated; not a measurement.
{"what": "The passage of one Sn atom through monolayer 1H-NbS₂ with no defect.", "series": ["Metals through monolayer 1H-NbS₂ with no defect (the metal changes)", "Sn through openings in monolayer 1H-NbS₂ (the opening changes)", "Sn through sheets with no defect (the sheet changes)"], "method": "Plane-wave PAW DFT in our DFT code, with a smooth cutoff about 330 eV, Gaussian smearing of 0.1 eV, a dipole correction and a search for lower electronic states at each minimum and top. Structures, and every value that names no other method, are from rev-vdW-DF2 on a shifted 2×2 k-mesh, at its own lattice constant. The values of r²SCAN+rVV10, RPBE are single points at those structures, and not their own minima or saddles. RPBE has no dispersion. In our tests r²SCAN+rVV10 made cells of this sheet magnetic with no guest, which is probably false and makes that method's values noisy. Each value under energies includes the change that rev-vdW-DF2 gave on a shifted 4×4 k-mesh. The periodic cell is neutral, with one guest, and the sheet free-standing, with no substrate, metal film or field. Energies are static, with no zero-point or thermal terms, and with collinear spin and no spin–orbit coupling.", "search": "The learned potential PET-MAD-S 1.6 proposed the structures: it dropped the atom on up to ten spots of each face (or of one, where they're alike) and put it at 16 random places in the sheet, all within 2.5 Å of the cell's middle, and relaxed 13 ways through, of which 3 had their minima relaxed in DFT. The minima and tops given here were then relaxed in rev-vdW-DF2, with every atom free and the cell fixed, the tops by a climbing elastic band. The atom was also dropped on any of the usual sites that those lacked in rev-vdW-DF2 itself. The path is the lowest over all those hops, which may be joined through copies by symmetry. Hops that looked far lower than the highest weren't climbed. No path was tried on which the atom stays behind in place of one of the sheet's, so a lower route may exist. The landings and the path were chosen on the coarser k-mesh. In choosing the deepest minimum, one more within 0.15 eV of the lowest was also compared on the finer one.", "lab_check": "The barriers are unchecked, as we found no measured one for a metal's passage through a known opening. Against related measurements, mostly on supported sheets or bulk crystals, r²SCAN+rVV10 missed two of our marks. Taking a top under the free atom's energy plus 0.3 eV as passable, it gave 4 of 5 reported outcomes (3 of them inferred with DFT's help), but not the only one that was blocked, Au at bilayer silica. For K on graphene it gave a binding 46% (0.46 eV) stronger, and a height just over 7% lower, than those on graphite, against marks of 25% and 7%. It met our marks on 6 bond lengths in graphene's holes (1.2% off on average; 4 are EXAFS fits of N-doped carbon powders) and on adatoms' sites and magnetism (5 of 6 right, but not Co's site).", "known_errors": "The search can miss a lower path or minimum. A second one, with other random starts and twice the effort, moved 5 of 58 random cases' barriers by over 0.1 eV: one down by 0.4 eV (53%), and four up by 8 to 14%. Another learned potential led DFT to a barrier over 0.1 eV lower in 2 of 27 (by 4 to 5%), and to such a deeper minimum in 1 of 28 (by 7% of its binding). Cells about twice as large moved 10 barriers by 0.05 eV on average (1.5% of their mean, but 45% of the smallest), and their binding energies by up to 7%, though the cases that depend most on the k-mesh weren't among them. In 4 cases VASP, on the same structures, differed by up to 0.02 eV in the barrier (at most 8%) and up to 0.13 eV in the binding energy (29% of that one).", "definitions": "A minimum counts if the guest has pulled none of the sheet's atoms from its place, or else only where no other was found. A landing is the lowest such one that an atom dropped from that side relaxed into, which can lie within the sheet, or at which the proposed paths stopped at over 2.1 Å from the middle on that side, if the way from there has the same top. A barrier is the path's top over that landing, so it leaves out the energy to get away again afterwards. The binding energy is the free atom's and the empty sheet's, less that of the deepest minimum that counts, which needn't lie on the path. A height is over the sheet's middle plane, as that lies about the atom. The solid metal is β-Sn.", "empty_sheet": {"cell": "Nb16S32", "unstrained_lattice_constant_A": 3.332, "faces_are_alike": true, "widest_straight_channel_radius_to_the_nuclei_A": 1.91, "cell_moment_muB": {"rev-vdW-DF2": 0.0, "r²SCAN+rVV10": 0.0, "RPBE": 0.03}, "work_function_of_the_upper_face_eV": 6.26}, "free_atom_moment_muB": {"rev-vdW-DF2": 2.0, "r²SCAN+rVV10": 2.0, "RPBE": 2.0}, "energies": {"barrier_from_above_eV": {"rev-vdW-DF2": 5.37, "r²SCAN+rVV10": 5.71, "RPBE": 5.39}, "binding_energy_eV": {"rev-vdW-DF2": 4.25, "r²SCAN+rVV10": 3.84, "RPBE": 3.46}, "top_over_the_free_atom_eV": {"rev-vdW-DF2": 1.12, "r²SCAN+rVV10": 1.87, "RPBE": 1.93}, "deepest_minimum_over_the_solid_metal_eV": {"rev-vdW-DF2": -0.96}, "top_over_the_solid_metal_eV": {"rev-vdW-DF2": 4.41}}, "agreement": {"barrier_from_above": "The 3 functionals span 0.34 eV (6% of rev-vdW-DF2's value), and agree on the sign.", "binding_energy": "The 3 functionals span 0.79 eV (19% of rev-vdW-DF2's value), and agree on the sign.", "top_over_the_free_atom": "The 3 functionals span 0.81 eV (72% of rev-vdW-DF2's value), and agree on the sign."}, "rates": {"about": "log₁₀ of the passages a second of an atom at the upper landing, by Arrhenius's law with an assumed, and not calculated, attempt frequency of 10¹³ per second. It leaves out getting away on the far side, and the atom's leaving by easier ways.", "at_100_C": {"rev-vdW-DF2": -59.5, "r²SCAN+rVV10": -64.1, "RPBE": -59.8, "spread_in_decades": 4.6}, "at_400_C": {"rev-vdW-DF2": -27.2, "r²SCAN+rVV10": -29.7, "RPBE": -27.4, "spread_in_decades": 2.5}}, "landing_from_above": {"height_A": 3.27, "nearest_neighbours_A": {"S": [2.61, 2.61, 2.62], "Nb": [3.29]}, "guest_hirshfeld_moment_muB": 0.0, "guest_bader_charge_e": 1.02, "largest_move_of_a_sheet_atom_A": 0.09, "cell_moment_muB": {"rev-vdW-DF2": 0.0, "r²SCAN+rVV10": 0.45, "RPBE": 0.0}, "work_function_of_the_upper_face_eV": 5.46}, "top_of_the_path": {"height_A": 1.1, "nearest_neighbours_A": {"S": [2.35, 2.56], "Nb": [2.71, 2.91, 3.1]}, "guest_hirshfeld_moment_muB": 0.0, "guest_bader_charge_e": 0.88, "sheet_bonds_opened": ["Nb–S from 2.48 to 4.44 Å", "Nb–S from 2.49 to 4.64 Å", "Nb–S from 2.49 to 3.69 Å"], "sheet_bonds_made": ["Nb–S from 4.14 to 2.39 Å"], "largest_move_of_a_sheet_atom_A": 1.67, "cell_moment_muB": {"rev-vdW-DF2": 0.0, "r²SCAN+rVV10": 0.3, "RPBE": 0.0}, "work_function_of_the_upper_face_eV": 5.77, "energy_of_bending_the_sheet_alone_eV": 5.47}, "path": {"about": "From above to below, in rev-vdW-DF2, without the finer mesh. Energies count from the landing from above, and the images' include the smearing's entropy.", "steps": [{"minimum_eV": 0.0, "height_A": 3.27, "nearest_neighbours_A": {"S": [2.61, 2.61, 2.62], "Nb": [3.29]}}, {"hop": "not climbed, as it looked far lower than the highest"}, {"minimum_eV": 0.41, "height_A": 3.32, "nearest_neighbours_A": {"S": [2.61, 2.61, 2.62]}}, {"hop": "climbed", "top_eV": 5.44, "images_height_A": [3.32, 3.27, 2.98, 1.1, -0.02, -0.96, -2.35, -3.32, -3.27], "images_eV": [0.41, 0.01, 3.06, 5.42, 4.51, 4.14, 3.85, 2.02, 0.0], "images_cell_moment_muB": [0, 0, 0, 0, 0, 0, 0, 0, 0], "its_dips_relaxed": [{"minimum_eV": 0.0, "height_A": 3.27, "nearest_neighbours_A": {"S": [2.61, 2.61, 2.62], "Nb": [3.28]}}]}, {"minimum_eV": 0.0, "height_A": -3.27, "nearest_neighbours_A": {"S": [2.61, 2.61, 2.62], "Nb": [3.29]}}], "higher_paths_tops_eV": [5.78]}, "structures": {"about": "Cartesian positions in Å, from rev-vdW-DF2, of the guest and of 24 of the sheet's atoms about its way.", "cell": [[13.329, 0.0, 0.0], [-6.664, 11.543, 0.0], [0.0, 0.0, 17.0]], "empty": ["Nb 0.02 1.92 0.00", "S 1.66 0.96 1.58", "S 1.66 0.96 -1.58", "S -0.01 3.85 1.56", "S -0.01 3.85 -1.56", "Nb 1.66 -0.95 0.00", "S 3.32 -1.92 1.56", "S 3.32 -1.92 -1.56", "Nb 3.31 1.93 0.00", "S -5.00 0.96 1.58", "S -5.00 0.96 -1.58", "Nb -3.31 -3.85 0.00", "Nb -5.00 -0.96 0.00", "S -3.34 -1.92 1.56", "S -3.34 -1.92 -1.56", "Nb -3.35 1.93 0.00", "S -1.67 0.96 1.55", "S -1.67 0.96 -1.55", "S -3.33 3.85 1.58", "S -3.33 3.85 -1.58", "Nb -0.02 -3.84 0.00", "Nb -1.66 -0.98 0.00", "S 0.00 -1.92 1.57", "S 0.00 -1.92 -1.57"], "landing_from_above": ["Sn 1.66 -0.96 3.29", "Nb -0.06 1.92 0.00", "S 1.66 1.02 1.58", "S 1.66 0.97 -1.52", "S 0.00 3.85 1.56", "S 0.01 3.84 -1.57", "Nb 1.67 -0.96 0.00", "S 3.38 -1.95 1.58", "S 3.34 -1.93 -1.52", "Nb 3.40 1.92 0.00", "S -5.00 0.97 1.55", "S -5.00 0.97 -1.55", "Nb -3.36 -3.85 -0.01", "Nb -4.98 -0.96 -0.01", "S -3.33 -1.93 1.56", "S -3.32 -1.92 -1.57", "Nb -3.30 1.90 0.00", "S -1.68 0.97 1.60", "S -1.67 0.97 -1.60", "S -3.34 3.85 1.55", "S -3.35 3.85 -1.55", "Nb 0.04 -3.90 0.00", "Nb -1.69 -0.90 0.00", "S -0.05 -1.95 1.58", "S -0.01 -1.93 -1.52"], "top_of_the_path": ["Sn -0.97 -0.18 1.51", "Nb 0.09 2.21 0.24", "S 1.75 0.99 1.71", "S 1.54 0.93 -1.39", "S 0.16 4.20 1.59", "S -0.06 3.76 -1.61", "Nb 1.70 -1.00 0.14", "S 3.39 -1.94 1.62", "S 3.26 -1.84 -1.54", "Nb 3.34 1.96 -0.02", "S -5.08 1.08 1.73", "S -4.87 0.96 -1.38", "Nb -3.33 -4.41 -1.08", "Nb -5.01 -0.90 0.21", "S -3.54 -1.48 2.25", "S -3.45 -2.03 -1.38", "Nb -3.35 2.10 0.30", "S -1.76 1.89 2.29", "S -1.70 0.91 -0.89", "S -3.32 4.15 1.64", "S -3.25 3.78 -1.52", "Nb 0.22 -3.94 -0.19", "Nb -2.23 -2.42 0.62", "S 0.18 -2.44 1.88", "S -0.29 -1.84 -1.19"]}, "run_times": ["relaxation with rev-vdW-DF2 in our DFT code (3 atoms): 11 s on 8 vCPUs (AMD EPYC).", "starting structures, relaxed by the learned potential PET-MAD-S 1.6 (48 atoms): 43 s on 4 vCPUs (AMD EPYC).", "rev-vdW-DF2 relaxations in our DFT code, with searches for lower electronic states, 10 runs (48 to 49 atoms): 61 to 360 s each on 16 vCPUs (AMD EPYC, AMD EPYC 9755, Intel Xeon).", "a search for resting places and paths, by the learned potential PET-MAD-S 1.6 (49 atoms): 663 s on 8 vCPUs (AMD EPYC).", "rev-vdW-DF2 climbing elastic band in our DFT code, with a search for lower electronic states at its top, 4 runs (49 atoms): 367 to 641 s each on 16 vCPUs (AMD EPYC, Intel Xeon).", "single points in our DFT code, with searches for lower electronic states, by rev-vdW-DF2, r²SCAN+rVV10, RPBE, 5 runs (1 to 49 atoms): 150 to 1,839 s each on 16 vCPUs (AMD EPYC, Intel Xeon, Intel Xeon 6975P-C).", "single points in our DFT code, with searches for lower electronic states, by rev-vdW-DF2 (48 atoms): 132 s on 16 vCPUs (Intel Xeon).", "rev-vdW-DF2 relaxation of the solid metal in our DFT code (2 atoms): 22 s on 8 vCPUs (AMD EPYC)."]}